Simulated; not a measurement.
{"material": "amorphous La₅₄Al₄₆ oxynitride with 28% N", "family": "amorphous high-κ oxides", "design": {"base": "Al", "second": "La", "second_percent": 54, "third": null, "third_percent": 0, "fourth": null, "fourth_percent": 0, "nitrogen": 28}, "nominal_atomic_percent": {"Al": 19.86, "La": 23.32, "N": 15.91, "O": 40.91}, "method": "One cell of this glass, which learned potentials quenched from the melt and DFT then relaxed. One cell's values scatter about the glass's. Springs kept the hot anions from pairing. So fast a quench leaves more disorder than a real glass has, and the composition may really crystallise or unmix. VASP then calculated the cells in r²SCAN+rVV10 at one k-point, without spin. A cell counts as relaxed if no force is over 0.15 eV/Å. A learned potential proposes how the ions follow a strain or a field, and directions in which it slides are pinned. That can leave one cell's modulus a fifth too high. The moduli are Voigt's averages, an upper bound. Neighbours are counted within 1.32 times the cation's usual distance to its three nearest anions, and their means are over the cations. The mean bond length averages each kind of bond's median. The formation energy is from the elements' crystals and molecules, whose runs had their own cutoff and k-meshes, with no correction. The electrons' responses are plain r²SCAN's. The spectrum is of independent electrons on a finer mesh, with the empty bands raised by HSE06's shift. Tauc's line is fitted where α is 30,000 to 200,000 per cm, and no gap is given where it ends well below the cells' lowest transitions. The index is at 633 nm, from ε∞ in a finite field, with that spectrum's dispersion.", "check_against_measurements": {"summary": "Against measurements on dense films and bulk glasses of oxides and oxynitrides, this method's mean error, and its root-mean-square error in a change, were: density 1% low and 5% (45 cases); Young's modulus 18% low and 21% (29 cases); index 1% high and 3% (34 cases); dielectric constant κ 3% low and 37% (76 cases); Tauc gap 13% low and 23% (31 cases, and 1 with no value). Over amorphous materials of all sorts, they were 1% high and 2% for 50 bond lengths, and 1% high and 13% for 53 coordination numbers. No formation energy or thermal conductivity was compared.", "properties": {"density": {"bar": "met", "least_change_taken_as_resolved": "12%"}, "Young's modulus": {"bar": "missed, with an error in a change of 21% (23% among films), against a bar of 11% and 64% for predicting no change", "least_change_taken_as_resolved": "26%"}, "refractive index": {"bar": "missed, with an error in a change of 4.1% among films, against a bar of 3.5% and 19% for predicting no change", "least_change_taken_as_resolved": "7%"}, "dielectric constant κ": {"bar": "missed, with an error in a change of 37% (45% among films), against a bar of 15% and 90% for predicting no change", "least_change_taken_as_resolved": "57%"}, "Tauc gap": {"bar": "missed, with an error in a change of 23%, against a bar of 9% and 39% for predicting no change", "least_change_taken_as_resolved": "26%"}, "mean bond length": {"bar": "missed, with an error in a change of 2.7% among films, against a bar of 2% and 22% for predicting no change", "least_change_taken_as_resolved": "4%"}, "mean coordination number": {"bar": "missed, with an error in a change of 13% (15% among films), against a bar of 10% and 69% for predicting no change", "least_change_taken_as_resolved": "17%"}}}, "known_limit": "In the comparison with measurements, five of nine films with much La or Zr had a calculated κ of 1.6 to 1.8 times the measured one, though two of LaLuO₃ had a third too little. So a rise in κ that comes from adding either may not be real.", "atoms_in_the_cell": {"Al": 21, "La": 24, "N": 17, "O": 42}, "density_g_per_cm3": 5.198, "youngs_modulus_gpa": 103.13, "mean_coordination": 5.244, "mean_bond_length_angstrom": 2.253, "formation_energy_ev_per_atom": -2.854, "static_dielectric_constant": 19.271, "refractive_index": 2.123, "tauc_gap_ev": 3.625, "bulk_modulus_gpa": 92.477, "shear_modulus_gpa": 39.239, "electronic_dielectric_constant": 4.306, "hse06_gap_between_levels_at_gamma_ev": 3.258, "failures": [], "structure_from_the_learned_potential": {"cubic_cell_side_angstrom": 11.547, "positions_angstrom": {"Al": [[9.329, 1.844, 2.237], [1.386, 1.229, 10.166], [3.796, 7.829, 3.545], [10.145, 4.368, 7.38], [11.4, 7.939, 2.411], [0.876, 8.528, 7.834], [2.442, 1.986, 5.168], [6.848, 1.257, 9.097], [9.295, 9.993, 1.33], [8.399, 7.045, 2.073], [4.724, 8.682, 0.31], [9.809, 9.041, 9.577], [10.505, 4.844, 2.078], [8.804, 0.079, 4.561], [6.534, 6.361, 4.847], [2.13, 0.393, 7.18], [10.694, 11.359, 2.929], [5.073, 0.539, 4.889], [7.301, 6.46, 11.017], [7.429, 4.392, 2.195], [9.642, 0.5, 10.655]], "La": [[3.834, 9.118, 6.387], [11.175, 2.612, 4.745], [7.346, 9.838, 6.88], [0.899, 9.796, 11.349], [3.112, 11.06, 2.441], [6.858, 6.229, 8.01], [2.787, 6.333, 0.975], [4.527, 3.389, 7.039], [9.685, 6.988, 5.49], [1.4, 2.806, 1.289], [7.65, 2.967, 5.831], [9.033, 3.677, 10.72], [6.58, 0.806, 1.306], [4.407, 3.832, 3.368], [6.559, 9.41, 3.399], [5.064, 3.796, 10.995], [1.701, 5.889, 5.227], [0.617, 9.697, 5.053], [7.065, 9.377, 10.212], [10.325, 0.481, 7.409], [3.614, 7.208, 9.278], [11.009, 6.497, 10.702], [1.541, 4.313, 8.733], [4.038, 11.237, 10.123]], "N": [[10.662, 11.526, 4.746], [2.236, 7.279, 7.303], [5.689, 7.382, 10.954], [8.608, 7.518, 9.971], [3.192, 9.029, 10.893], [0.023, 8.53, 9.516], [3.45, 4.1, 1.157], [5.19, 0.146, 3.067], [2.844, 9.261, 4.152], [2.227, 0.429, 0.077], [1.03, 1.577, 6.318], [2.908, 3.763, 5.353], [8.774, 11.471, 2.418], [11.051, 9.744, 2.122], [9.408, 10.279, 11.066], [7.858, 5.698, 1.012], [1.74, 10.166, 7.278]], "O": [[9.148, 1.696, 0.407], [2.546, 1.072, 8.785], [0.802, 7.551, 0.989], [5.855, 5.176, 6.166], [11.088, 1.478, 2.384], [5.495, 8.332, 8.082], [10.144, 6.634, 2.159], [9.87, 2.72, 6.847], [9.117, 3.706, 2.302], [0.264, 4.355, 3.117], [7.846, 7.092, 3.725], [8.682, 5.151, 6.876], [0.169, 7.533, 4.075], [7.482, 7.433, 6.174], [8.226, 0.525, 6.237], [11.371, 4.975, 6.285], [8.765, 1.909, 4.014], [7.105, 4.9, 10.063], [5.233, 7.588, 4.562], [10.947, 4.446, 0.442], [6.236, 11.178, 8.8], [5.581, 10.291, 0.353], [6.511, 2.531, 7.951], [5.609, 10.536, 5.527], [5.824, 1.574, 10.599], [5.571, 2.226, 5.048], [10.613, 4.591, 9.065], [3.973, 4.645, 8.99], [1.328, 2.938, 10.449], [3.558, 0.748, 5.971], [3.162, 6.191, 3.312], [2.377, 1.617, 3.421], [8.265, 9.89, 4.717], [8.603, 1.334, 9.452], [11.047, 8.369, 6.657], [11.276, 0.624, 9.916], [4.4, 8.289, 1.968], [8.119, 8.694, 1.548], [6.64, 4.823, 3.727], [6.379, 3.137, 1.531], [9.145, 10.067, 8.32], [1.723, 5.922, 10.313]]}}, "structure_relaxed_by_dft": {"cubic_cell_side_angstrom": 11.54, "positions_angstrom": {"Al": [[9.321, 1.842, 2.223], [1.36, 1.207, 10.175], [3.805, 7.833, 3.551], [10.135, 4.397, 7.294], [11.361, 7.911, 2.417], [0.892, 8.564, 7.856], [2.434, 1.99, 5.18], [6.841, 1.274, 9.083], [9.274, 9.976, 1.336], [8.366, 7.024, 2.089], [4.72, 8.654, 0.312], [9.798, 9.053, 9.591], [10.508, 4.848, 2.058], [8.813, 0.069, 4.547], [6.52, 6.347, 4.868], [2.129, 0.424, 7.198], [10.687, 11.346, 2.919], [5.044, 0.537, 4.866], [7.323, 6.46, 11.018], [7.449, 4.364, 2.222], [9.621, 0.483, 10.642]], "La": [[3.844, 9.147, 6.405], [11.173, 2.609, 4.697], [7.341, 9.86, 6.885], [0.901, 9.771, 11.366], [3.133, 10.996, 2.414], [6.845, 6.209, 8.008], [2.757, 6.298, 0.995], [4.525, 3.373, 7.05], [9.648, 7.067, 5.477], [1.428, 2.789, 1.327], [7.639, 2.953, 5.811], [9.072, 3.635, 10.64], [6.579, 0.775, 1.288], [4.406, 3.846, 3.411], [6.569, 9.378, 3.43], [5.138, 3.821, 11.021], [1.694, 5.927, 5.249], [0.627, 9.707, 5.065], [7.027, 9.35, 10.168], [10.326, 0.495, 7.395], [3.598, 7.177, 9.271], [11.023, 6.48, 10.605], [1.579, 4.201, 8.759], [4.021, 11.209, 10.087]], "N": [[10.679, 11.528, 4.736], [2.259, 7.327, 7.289], [5.687, 7.355, 10.949], [8.607, 7.516, 9.969], [3.182, 8.996, 10.898], [0.027, 8.555, 9.525], [3.476, 4.082, 1.182], [5.178, 0.13, 3.048], [2.868, 9.276, 4.168], [2.221, 0.386, 0.058], [1.018, 1.573, 6.317], [2.882, 3.771, 5.387], [8.771, 11.457, 2.426], [11.032, 9.719, 2.122], [9.377, 10.266, 11.07], [7.791, 5.687, 1.035], [1.758, 10.196, 7.344]], "O": [[9.137, 1.691, 0.399], [2.532, 1.163, 8.785], [0.761, 7.501, 0.991], [5.814, 5.173, 6.161], [11.082, 1.467, 2.356], [5.499, 8.382, 8.107], [10.102, 6.609, 2.232], [9.87, 2.737, 6.802], [9.144, 3.711, 2.339], [0.322, 4.338, 3.034], [7.804, 7.085, 3.737], [8.649, 5.166, 6.833], [0.173, 7.553, 4.086], [7.437, 7.448, 6.179], [8.236, 0.52, 6.22], [11.274, 5.023, 6.123], [8.768, 1.896, 4.005], [7.164, 4.9, 10.051], [5.225, 7.581, 4.571], [10.892, 4.481, 0.4], [6.213, 11.195, 8.776], [5.554, 10.276, 0.318], [6.528, 2.553, 7.935], [5.616, 10.547, 5.512], [5.834, 1.595, 10.579], [5.546, 2.218, 5.04], [10.647, 4.586, 8.969], [4.022, 4.652, 9.001], [1.217, 2.903, 10.49], [3.554, 0.754, 5.986], [3.151, 6.208, 3.329], [2.379, 1.618, 3.435], [8.315, 9.855, 4.728], [8.597, 1.332, 9.438], [11.063, 8.399, 6.672], [11.252, 0.598, 9.889], [4.404, 8.309, 1.98], [8.109, 8.676, 1.569], [6.662, 4.791, 3.761], [6.428, 3.094, 1.55], [9.139, 10.075, 8.331], [1.732, 5.874, 10.28]]}}, "run_times": ["melt and quench on the learned potential PET-MAD-S 1.6 (with VASP's single points, to correct its pressure), 6 runs (102 to 104 atoms): 7,485 to 7,653 s each on 4 vCPUs (AMD EPYC).", "r²SCAN+rVV10 relaxation in VASP, 6 runs (102 to 104 atoms): 748 to 1,532 s each on 16 vCPUs (AMD EPYC).", "r²SCAN response to a field in VASP, 4 runs (102 to 104 atoms): 1,927 to 4,958 s each on 16 vCPUs (AMD EPYC, Intel Xeon).", "r²SCAN+rVV10 force constants in VASP, 4 runs (102 to 104 atoms): 921 to 1,756 s each on 16 vCPUs (AMD EPYC).", "r²SCAN+rVV10 elastic constants in VASP, 6 runs (102 to 104 atoms): 1,694 to 3,883 s each on 16 vCPUs (AMD EPYC).", "HSE06 levels in VASP, 4 runs (102 to 104 atoms): 271 to 539 s each on 16 vCPUs (AMD EPYC, Intel Xeon).", "r²SCAN optical spectrum in VASP, 4 runs (102 to 104 atoms): 911 to 1,494 s each on 16 vCPUs (AMD EPYC, Intel Xeon)."]}